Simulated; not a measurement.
{"formula": "Ta6W5Ga", "space_group": "Immm", "property": "optical response and colour of a metal", "method": {"name": "r²SCAN", "program": "dft", "known_error": "In our tests on 21 metals, its reflectance near 633 nm missed the measured one by 4 percentage points in the median, but by 19 to 28 in copper, TiN and AuAl₂, and in an earlier test by 38 in VN."}, "notes": ["The spectrum is that of independent particles, without local fields or spin–orbit coupling. The free electrons' damping isn't calculated, but taken as 0.1 eV. The transitions between bands are smeared by 0.1 eV, and their lifetimes, which would smooth peaks and dips, are left out.", "A reflectance is a flat surface's at normal incidence, and the colour is that of its mirror reflection in daylight. They and ε are means over polarisations. The film is free-standing and has that mean ε, and the sunlight is AM1.5G. The sphere is far smaller than the wavelength, and a value for a range is a mean over photon energy.", "The lowest plasmon is taken as the first energy at which ε₁ rises through zero with an ε₂ under 2, or under 5 if that zero is sharp. The strongest peak of energy loss can lie far higher. Over 8 eV ε₁ often grazes zero, so the plasmon can be many eV wide, and another zero could have counted. Its energy hasn't been tested against measurement."], "structure": {"cell": {"a": 4.548, "b": 6.451, "c": 13.719}, "sites": [["Ta", "4g", 0, 0.2438, 0], ["Ta", "8l", 0, 0.2524, 0.3324], ["W", "2b", 0, 0.5, 0.5], ["W", "4i", 0, 0, 0.1679], ["W", "4j", 0.5, 0, 0.3385], ["Ga", "2c", 0.5, 0.5, 0]], "relaxed_in": "r²SCAN", "starting_structure": "a calculated one from the Alexandria database"}, "values": {"unscreened_plasma_energy_of_free_electrons_eV": 4.42, "least_unscreened_plasma_energy_over_polarisations_eV": 4.17, "polarisation_of_plasmon_and_onset": "along b", "lowest_plasmon_eV": 23.1, "interband_onset_eV": null, "reflectance_percent": {"450 nm": 51, "550 nm": 55, "633 nm": 59, "650 nm": 59}, "permittivity_at_633_nm": {"ε1": -0.15, "ε2": 27}, "interband_ε2": {"0.5 eV": 76, "0.75 eV": 54, "1 eV": 38, "1.25 eV": 37, "1.5 eV": 33, "2 eV": 27, "3 eV": 18, "5 eV": 18}, "plasmonic_quality_−ε1/ε2_at_633_nm": 0.01, "colour_CIELAB": {"L*": 79, "a*": 1, "b*": 4, "C*": 5}, "sunlight_absorbed_by_an_opaque_piece_percent": 40, "daylight_through_a_10_nm_film_percent": 19, "width_of_hyperbolic_range_eV": 0.0, "absorption_of_a_small_sphere_in_water_um2_per_um3": {"400 to 700 nm": 12, "700 to 1350 nm": 4.1}, "mean_interband_ε2_from_800_to_2500_nm": 45}, "ground_state": {"method": "r²SCAN", "program": "dft", "energy_above_hull_meV_per_atom": 57, "magnetic_order": "none"}, "notes_on_the_results": {"notes": ["The free electrons' plasma energy is 4.42 eV (4.2 along a, 4.7 along b and 4.4 along c). The plasmon is given for light polarised along b, where the crystal conducts best. That polarisation's ε₁ first rises through zero at 1.14 eV, but with an ε₂ of 32 that is too damped to count as a plasmon. The lowest zero that is sharp, or has little loss, is the plasmon at 23.10 eV.", "For light polarised along b, the ε₂ of the transitions between bands is already over 1 at 0.3 eV, the lowest energy that is looked at, so no onset is given. A clear window, in which it stays under 1 just above the plasmon, is looked for only where the plasmon lies under 5 eV.", "At 633 nm, by axis, ε is 1.7 + 28i along a, −1.2 + 27i along b and −0.95 + 28i along c.", "The absorption of a small sphere of it in water has no strong, clear peak between 0.5 and 5 eV, but rises to 29 μm² per μm³ by 5 eV. The sphere's plasmon needs ε₁ near −3.5 and a small ε₂.", "From 1.71 eV to 2.38 eV, ε₁ is negative for one polarisation and positive for another, and that is the widest of several such stretches. But to count as hyperbolic it has to be larger in size than ε₂ in both, and no such range is 0.05 eV wide. Within that stretch it comes nearest at 2.19 eV, where ε is 1.7 + 24i along a, −1.6 + 24i along b and −0.74 + 22i along c."]}, "run_times": {"this_property": ["r²SCAN single point with independent-particle optics (12 atoms, 320 k-points, 160-point k-mesh for the optics, 197 bands, k·p interpolation between the k-points): 3.2 min on 4 vCPUs (AMD EPYC)."]}}